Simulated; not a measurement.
{"formula": "Sc3As2P", "space_group": "P-3m1", "property": "optical response and colour of a metal", "method": {"name": "r²SCAN", "program": "dft", "known_error": "In our tests on 21 metals, its reflectance near 633 nm missed the measured one by 4 percentage points in the median, but by 19 to 28 in copper, TiN and AuAl₂, and in an earlier test by 38 in VN."}, "notes": ["The spectrum is that of independent particles, without local fields or spin–orbit coupling. The free electrons' damping isn't calculated, but taken as 0.1 eV. The transitions between bands are smeared by 0.1 eV, and their lifetimes, which would smooth peaks and dips, are left out.", "A reflectance is a flat surface's at normal incidence, and the colour is that of its mirror reflection in daylight. They and ε are means over polarisations. The film is free-standing and has that mean ε, and the sunlight is AM1.5G. The sphere is far smaller than the wavelength, and a value for a range is a mean over photon energy.", "The lowest plasmon is taken as the first energy at which ε₁ rises through zero with an ε₂ under 2, or under 5 if that zero is sharp. The strongest peak of energy loss can lie far higher."], "values": {"unscreened_plasma_energy_of_free_electrons_eV": 2.67, "polarisation_of_plasmon_and_onset": "none, as they are those of the mean ε", "lowest_plasmon_eV": 0.64, "interband_onset_eV": null, "width_of_clear_window_above_plasmon_eV": 0.0, "reflectance_percent": {"450 nm": 40, "550 nm": 43, "633 nm": 41, "650 nm": 42}, "permittivity_at_633_nm": {"ε1": 8.8, "ε2": 13}, "interband_ε2": {"0.5 eV": 3.3, "0.75 eV": 0.59, "1 eV": 4.7, "1.25 eV": 16, "1.5 eV": 16, "2 eV": 13, "3 eV": 12, "5 eV": 8.8}, "colour_CIELAB": {"L*": 71, "a*": -1, "b*": 2, "C*": 2}, "sunlight_absorbed_by_an_opaque_piece_percent": 58, "daylight_through_a_10_nm_film_percent": 31, "width_of_hyperbolic_range_eV": 0.0, "absorption_of_a_small_sphere_in_water_um2_per_um3": {"400 to 700 nm": 12, "700 to 1350 nm": 3.9}, "mean_interband_ε2_from_800_to_2500_nm": 8.0}, "structure": {"cell": {"a": 3.833, "c": 9.395}, "sites": [["Sc", "1a", 0, 0, 0], ["Sc", "2d", "1/3", "2/3", 0.3397], ["As", "2d", "1/3", "2/3", 0.8308], ["P", "1b", 0, 0, 0.5]], "relaxed_in": "r²SCAN", "starting_structure": "a calculated one from the Open Quantum Materials Database"}, "ground_state": {"method": "r²SCAN", "program": "dft", "energy_above_hull_meV_per_atom": 3, "magnetic_order": "none"}, "notes_on_the_results": {"notes": ["With the transitions between bands, the lowest plasmon lies at 0.64 eV, where the mean ε₁ rises through zero and ε₂, with the free electrons' part, is 3.9. With such a loss a zero counts only if its width is under a fifth of its energy, and this one's width is 0.11 eV, which depends on the assumed damping. By axis, the lowest plasmons are: 0.64 eV across c and 0.63 eV along c.", "Up to 8 eV, the mean ε₂ of the transitions between bands has local peaks of 16 at 1.4 eV and 7.9 at 7.1 eV. It is already over 1 at 0.3 eV, the lowest energy that is looked at, so no onset is given. But it falls under 1 higher up. Counting only energies below 5 eV, it stays there longest from 0.68 eV, and that stretch ends at 0.89 eV. It is over 1 at the plasmon, so no clear window, in which it would stay under 1, opens there.", "At 633 nm, depending on the polarisation, it reflects 41% across c and 43% along c, a contrast of 3 points by the unrounded values.", "Between 0.5 and 5 eV, a small sphere of it in water absorbs with its most prominent peak at 0.60 eV, where its cross-section for each volume is 13 μm² per μm³ and ε is −2.3 + 4.5i for the polarisation that absorbs most. By 5 eV that cross-section has risen further, to 59. The sphere's plasmon needs ε₁ near −3.5 and a small ε₂."]}, "run_times": {"this_property": ["r²SCAN single point with independent-particle optics (6 atoms, 605 k-points, 85 bands, k·p interpolation between the k-points): 46 s on 4 vCPUs (AMD EPYC)."]}}